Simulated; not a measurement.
{"formula": "Ag2In", "space_group": "C2/c", "property": "relaxed structure and formation energy", "method": {"name": "r²SCAN", "program": "dft", "known_error": "On alloys and other crystals with few anions or none in our tests, it missed measured formation enthalpies by 0.05 eV per atom and volumes by 1.5% on average. Its competing phases and elements may have used one too. Put on one zero, their energies agreed within 0.13 meV per atom in nine of ten, but about one magnetic run in fifty ended in another state."}, "notes": ["A learned potential took the relaxation's first steps, and DFT finished it. No distortion of lower symmetry was looked for, except any that an order of spins or orbitals brings, so the crystal may be unstable against one.", "The hull is built from a list of measured and predicted phases of these elements, in the same method. Most of those were relaxed by a learned potential and then loosely by DFT, which in a few left the potential's cell as it was.", "In our tests the cohesive energies of 22 transition metals missed by 0.4 eV per atom on average, and a compound carries its elements' errors in proportion.", "The states at the Fermi level are averaged over about 0.1 eV.", "The formation energy is relative to fcc Ag and tetragonal In."], "values": {"formation_energy_eV_per_atom": -0.044, "energy_above_hull_meV_per_atom": 12, "cohesive_energy_eV_per_atom": 2.76, "band_gap_eV": 0.0, "states_at_fermi_level_per_eV_per_atom": 0.29, "unenhanced_sommerfeld_coefficient_mJ_per_K2_per_mol_of_atoms": 0.68, "density_g_per_cm3": 9.68, "volume_Å3_per_atom": 18.9, "magnetic_order": "none", "dimensions_of_bonding": 3, "is_polar": false, "nearest_neighbours_Å": {"Ag–Ag": 2.93, "Ag–In": 2.93}, "neighbours": {"Ag": "7 Ag at 2.93 to 3.03 Å and 5 In at 2.93 to 3.05 Å [anticuboctahedron]", "In": "10 Ag at 2.93 to 3.05 Å and 2 In at 3.07 Å [anticuboctahedron]"}, "lowest_mixture_of_other_formulas": [{"formula": "Ag3In", "space_group": "Pmmn", "share_of_atoms": 0.8, "formation_energy_eV_per_atom": -0.054, "structure_is_by_analogy": true}, {"formula": "AgIn2", "space_group": "Fm-3m", "share_of_atoms": 0.2, "formation_energy_eV_per_atom": -0.066, "structure_is_by_analogy": true}], "energy_above_that_mixture_meV_per_atom": 12}, "structure": {"cell": {"a": 8.933, "b": 5.208, "c": 5.781, "beta": 122.53}, "sites": [["Ag", "8f", 0.1665, 0.086, 0.2553], ["In", "4e", 0, 0.5983, 0.25]], "relaxed_in": "r²SCAN", "before_relaxation": {"source": "a calculated one, made by putting other elements into a structure from the Materials Project or the Crystallography Open Database and relaxing it with the learned potential PET-OMat", "space_group": "C2/c", "cell": {"a": 9.038, "b": 5.279, "c": 5.903, "beta": 123.4}, "sites": [["Ag", "8f", 0.1664, 0.0902, 0.2556], ["In", "4e", 0, 0.6008, 0.25]]}}, "notes_on_the_results": {"notes": ["The AgIn₂ in the mixture lies 19 meV per atom below a measured form, which is in space group I4/mcm (COD 1509415).", "Another structure of this formula, one built by analogy with a form of Ag₂Al, in space group Cmcm, lies 4 meV per atom below the crystal, which counts as a tie, and has nearly the same volume.", "No lower state came from starting with parallel spins."]}, "run_times": {"relaxation_and_ground_state": ["The learned potential PET-MAD, first guess at the structure, which DFT may not use (6 atoms): 14 s on 4 vCPUs (Intel Xeon).", "r²SCAN single point, 5 runs (6 atoms): from 8 s (100 k-points, spin-polarised) to 18 s (800 k-points) on 4 vCPUs (AMD EPYC), summing to 59 s.", "r²SCAN relaxation, 2 runs (6 atoms, 5 steps): 8 s (7×7×7 k-mesh) and 13 s (800 k-points) on 16 vCPUs (AMD EPYC).", "r²SCAN single point with band energies (6 atoms, 400 k-points, bands at 552 k-points): 11 s on 16 vCPUs (AMD EPYC).", "Together these used 13 vCPU-minutes."]}}